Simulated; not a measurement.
{"formula": "Tl4PbSe3", "space_group": "I4/mcm", "property": "effective masses", "method": {"name": "r²SCAN+rVV10 without spin–orbit coupling or phonons, as the bare bands' conductivity masses, averaged over each edge's carriers at 300 K", "program": "The DFT code and BoltzTraP2 26.3.1", "known_error": "Our tests don't cover masses that fail their checks, or that are from a gap under 0.1 eV."}, "notes": ["Carrier masses, by BoltzTraP2 on the DFT code's bands in r²SCAN+rVV10 without spin–orbit coupling, whose gap is 0.06 eV. They are averaged over the carriers in all of a band edge's valleys at 300 K, with one relaxation time. The figures in these notes are only a guide, and aren't given as values.", "The remaining notes are on the crystal's structure and ground state.", "A real form can lie above another if it is made at high pressure or temperature. DFT can also misrank two forms, as r²SCAN puts rutile above anatase, and hcp Co above bcc.", "Without spin–orbit coupling, the gap in r²SCAN+rVV10 of a compound of Pb, Bi or Po can be far wider than the real one, as it is in PbTe and Bi₂Te₃."], "caution": "Some of these results are doubtful; see the notes after them.", "structure": {"cell": {"a": 8.469, "c": 12.605}, "sites": [["Tl", "16l", 0.1483, 0.6483, 0.1572], ["Pb", "4c", 0, 0, 0], ["Se", "4a", 0, 0, 0.25], ["Se", "8h", 0.3349, 0.8349, 0]], "relaxed_in": "r²SCAN+rVV10", "starting_structure": "a calculated one from the Materials Project"}, "values": {"electron_mass_mₑ": null, "hole_mass_mₑ": null}, "ground_state": {"method": "r²SCAN+rVV10", "program": "dft", "energy_above_hull_meV_per_atom": 8, "magnetic_order": "none"}, "notes_on_the_results": {"notes": ["Electrons, whose edge lies at Γ: 0.18 mₑ in the ab plane and 0.068 along c, with a harmonic mean of 0.12. Their density-of-states mass, with all bands and valleys, is 0.12 mₑ. At the edge's own wavevector, the next band lies 1.00 eV higher. Among the states within 0.1 eV of the edge, that vertical distance falls to about 0.73 eV.", "Holes, whose edge lies at Γ: 0.35 mₑ in the ab plane and 0.14 along c, with a harmonic mean of 0.24. Their density-of-states mass, with all bands and valleys, is 0.25 mₑ. At the edge's own wavevector, the next band lies 0.84 eV lower. Among the states within 0.1 eV of the edge, that vertical distance falls to about 0.72 eV.", "With a gap under 0.1 eV the masses are unsure, since a slight error in the levels could close it, or change a light mass greatly.", "The remaining notes are on the crystal's structure and ground state.", "The crystal lies 8 meV per atom above another structure of this formula, one from the Materials Project in space group P4/ncc."]}, "run_times": {"this_property": ["r²SCAN+rVV10 single point with band energies, 6 runs (16 atoms, 5×5×5 k-mesh): from 15 s (bands at 18 k-points) to 41 s (bands at 320 k-points) on 16 vCPUs (AMD EPYC), summing to 2.2 min.", "BoltzTraP2, band interpolation and Boltzmann transport (16 atoms, 2 bands, 191 irreducible k-points): 6 s on 4 vCPUs (Intel Xeon).", "Together these used 36 vCPU-minutes."]}}